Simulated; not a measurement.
{"formula": "FrUI6", "space_group": "C2", "property": "magnetic ordering temperature, exchange couplings and magnons", "method": {"name": "r²SCAN+U (U = 1 eV on uranium) fit to collinear orders' energies, with a classical Monte Carlo", "program": "The DFT code and UppASD 6.0.2", "known_error": "Our tests had too few crystals with such spins to give its error."}, "notes": ["These values belong to the calculated collinear order, which may well not be the real one, and another order would have others.", "The couplings are from the energies of collinear orders, with the relaxed crystal held. 12 runs were made, in cells of up to 32 atoms. The k-meshes have 9 to 12 points.", "The Curie–Weiss temperature is much rougher than an ordering temperature, and can have the wrong sign where couplings compete.", "With the same couplings, quantum spins S would have mean-field and Curie–Weiss temperatures (S + 1)/S times as large as these classical ones.", "With a U the couplings and magnons may still be too strong. Classical spins order too low, which can hide that in the temperature.", "The remaining notes are on the crystal's structure and ground state.", "Nearly all the compounds of Fr from which the hull is built are copies of like elements' compounds, so a missing competing phase is likelier than usual.", "The ground state's moments on uranium are the spins alone, without the orbital moments that spin–orbit coupling brings. The real moments on uranium, and their order, may be quite different, or they may vanish.", "In our tests on UO₂, CeO₂ and CeF₃, the gap in r²SCAN+U was about 1 to 3 eV too narrow (against the measured gaps in Chen and Kaltsoyannis, J. Phys. Chem. C 126, 11426, 2022; Lukens et al., Chemical Science, 2023; and Itoh et al., Journal of Luminescence, 2009).", "r²SCAN+U can choose the wrong magnetic order, or give one to a crystal that really has none."], "caution": "Some of these results are doubtful; see the notes after them.", "values": {"neel_temperature_K": null}, "structure": {"cell": {"a": 7.409, "b": 15.518, "c": 7.753, "beta": 97.08}, "sites": [["Fr", "2a", 0, 0, 0], ["U", "2b", 0, 0.2798, 0.5], ["I", "4c", 0.2774, -0.0845, 0.6316], ["I", "4c", 0.2355, 0.1499, 0.3683], ["I", "4c", 0.2372, 0.2753, 0.8342]], "relaxed_in": "r²SCAN+U (U = 1 eV on uranium)", "starting_structure": "a guess, made by putting other elements into another crystal's structure, with its cell estimated from like compounds, by learned potentials and a fit to DFT's volumes"}, "ground_state": {"method": "r²SCAN+U", "program": "dft", "energy_above_hull_meV_per_atom": 53, "magnetic_order": "antiferromagnetic"}, "notes_on_the_results": {"notes": ["The fit is too poor for any of the figures below to be given as a value. Such a misfit comes from couplings of more than two spins, from orbitals that are filled differently in different orders, or from longer couplings than could be fitted.", "They are fitted to E = −Σ J e·e over pairs of unit vectors, so a positive J favours parallel spins. There are 3 couplings, out to 8.6 Å, which take in those of longer bonds. The fit misses the energies by 0.55 meV per spin, where those energies span 3.4 meV per spin. The spins are U 1.0 μB, as their shares of the net moment when all are parallel. Spin–orbit coupling is left out, and the functional describes the f moments of U badly, so what follows may be far from the truth.", "The chief couplings in meV, each with the first atom's number of such neighbours and how their spins lie: U–U −0.73 (2 at 7.41 Å, opposed), −0.65 (2 at 7.75 Å, parallel), −0.31 (4 at 8.60 Å, half opposed).", "All of one atom's couplings add up to: U +0.17 meV. In such a sum each counts as positive where it favours this order. In the model, parallel spins lie 2.1 meV per spin above this order, with the structure held.", "Cooled in UppASD, the model ends in a spiral or canted state, 1.4 meV per spin below this order. That gain is 94.0% of the cooled state's energy. In that state the U–U pairs at 7.75 Å that are parallel in this order have a mean cosine of −1.00, and the U–U pairs at 8.60 Å that are parallel in this order have a mean cosine of −0.22.", "In a classical Monte Carlo (UppASD) the cooled state orders at 6.1 K, against 11 K in mean field. That state isn't the collinear order that was calculated. The Curie–Weiss temperature is −15 K for these classical spins.", "The remaining notes are on the crystal's structure and ground state.", "The crystal's relaxation moved far from the starting structure.", "Another structure of this formula, one built by analogy with a form of CsUI₆, in space group C2/m, lies 25 meV per atom below the crystal."]}, "run_times": {"this_property": ["r²SCAN+U single point, 6 runs (spin-polarised): from 43 s (16 atoms, 12 k-points) to 10 min (32 atoms, 9 k-points) on 16 vCPUs (Intel Xeon), summing to 20 min.", "r²SCAN+U single point, 6 runs (16 atoms, 12 k-points, spin-polarised): 5.5 to 7.7 min each on 4 vCPUs (Intel Xeon), summing to 40 min.", "UppASD, classical Heisenberg Monte Carlo temperature scan with the model's ground state (2 spins and 8 couplings per cell, supercells of some thousands of spins): 18 s on 16 vCPUs (AMD EPYC).", "Together these used 8.2 vCPU-hours."]}}